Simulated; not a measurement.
{"formula": "Ca2(SO4)(OH)2", "space_group": "C2/c", "property": "effective masses", "method": {"name": "r²SCAN without spin–orbit coupling or phonons, as the bare bands' conductivity masses, averaged over each edge's carriers at 300 K", "program": "The DFT code and BoltzTraP2 26.3.1", "known_error": "We have no test on bands as narrow as its holes', whose masses depend strongly on the functional, and whose real carriers often hop as small polarons, while in our tests the electrons' masses of 12 semiconductors were 8% off HSE06's."}, "notes": ["A carrier's mass is the harmonic mean over directions.", "The distance to the next band is the least at one k-point, among the states within 0.1 eV of the edge.", "Coordinates of k are in the reciprocal axes of the conventional cell.", "The remaining notes are on the crystal's structure and ground state.", "The gap in r²SCAN is typically 20 to 30% too narrow, by our tests."], "values": {"electron_mass_mₑ": 0.54, "electron_masses_by_direction_mₑ": {"at 19° from a": 0.53, "at 19° from the normal to the ab plane": 0.54, "along b": 0.56}, "electron_density_of_states_mass_mₑ": 0.54, "effective_density_of_conduction_states_at_300_K_per_cm3": 9.9e+18, "conduction_bottom_at": "Γ", "distance_to_the_next_conduction_band_eV": 1.46, "hole_mass_mₑ": 7.0, "hole_masses_by_direction_mₑ": {"at 8° from c": 4.4, "along b": 8.7, "at 8° from the normal to the bc plane": 12}, "hole_density_of_states_mass_mₑ": 9.0, "effective_density_of_valence_states_at_300_K_per_cm3": 6.8e+20, "valence_top_at": "zone-boundary point k = (0.5, 0.5, −0.5)", "distance_to_the_next_valence_band_eV": 0.0}, "structure": {"cell": {"a": 11.504, "b": 8.101, "c": 6.676, "beta": 117.57}, "sites": [["Ca", "8f", 0.2482, 0.0959, 0.3168], ["H", "8f", 0.086, 0.3621, 0.1895], ["S", "4e", 0, 0.813, 0.25], ["O", "8f", 0.0495, 0.2894, 0.6239], ["O", "8f", 0.1084, 0.0795, 0.9109], ["O", "8f", 0.1773, 0.3671, 0.3005]], "relaxed_in": "r²SCAN", "starting_structure": "a calculated one from the Open Quantum Materials Database"}, "ground_state": {"method": "r²SCAN", "program": "dft", "energy_above_hull_meV_per_atom": 10, "magnetic_order": "none"}, "run_times": {"this_property": ["r²SCAN single point with band energies, 5 runs (22 atoms, 36 k-points): from 12 s (bands at 59 k-points) to 36 s (bands at 320 k-points) on 16 vCPUs (Intel Xeon), summing to 1.8 min.", "BoltzTraP2, band interpolation and Boltzmann transport (22 atoms, 9 bands, 546 irreducible k-points): 6 s on 4 vCPUs (Intel Xeon).", "Together these used 28 vCPU-minutes."]}}